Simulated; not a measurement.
{"material": "YGa₆ on diamond(001)", "family": "contacts to diamond", "design": {"semiconductor": "diamond", "face": "(001)", "contact": "YGa6", "termination": null}, "name": "YGa₆ on diamond(001)", "semiconductor": "diamond", "semiconductor_face": "(001)", "contact": "YGa6", "contact_structure": "relaxed from COD 1523759", "contact_space_group": "P4/nbm", "spin": "none, so any magnetic order is left out", "terminating_element": null, "segregated_element": null, "method": "Periodic cells of alternating semiconductor and contact, each with two interfaces and its own orientation of the contact, which takes the strain. The learned potential PET-MAD chose each cell's endings and arrangement. Our DFT code then relaxed all but the semiconductor's middle in r²SCAN (PAW, 480 eV). A barrier joins r²SCAN's Fermi level to the bulk's HSE06 band edges through the electrostatic potential in that middle, with spin–orbit coupling in the valence edge. It and the interface energy are means of the cell's two interfaces. The interface energy is against the bulk semiconductor and the strained contact, whose strain energy is the learned potential's, at the chemical potentials given, which are in the middle of any range that is left free, and against the pure element for any added atoms. That with no reservoir has each cell at the potentials that favour it least, of those that the two crystals allow. A relaxation has settled once its forces are under 0.12 eV/Å and the next step promises under 0.03 eV, or once they are under 0.35 eV/Å and two steps have gained under 0.03 eV.", "check_against_measurements": {"summary": "This method failed its comparison with measurements on such contacts. Against published hole barriers of 38 contacts on bare or terminated diamond, it was 0.62 eV off (root mean square), and 0.31 eV too high on average. The difference between two contacts or terminations was 0.66 eV off, which ties with the 0.67 eV of predicting none. Compounds and interface energies are unchecked. That comparison came before terminated faces were made to keep their order, and a rerun of most of those cases was no better. The calculated gap is 5.30 eV, against a measured 5.47 (as quoted by Baumann and Nemanich, Journal of Applied Physics 83, 2072, 1998). So these values are this method's, and aren't known to be a real contact's.", "properties": {}}, "notes": ["with one cell, the barrier is that of the arrangement found, and another search could give a different one", "every interface is clean and at 0 K; the search lets the outer 3 to 4 Å of each crystal mix, which for a reactive metal can take up most or all of the contact, as that may be only 11 Å thick", "the search is short and can miss the lowest arrangement, and the barriers have no image lowering or band bending", "the k-mesh is shifted to leave out the zone's centre, so states at a band's very edge aren't sampled; a negative barrier means that the Fermi level lies in the band, and its size is rough", "VASP supplied the band edges' small steps from the k-mesh to the true extrema, and the spin–orbit shift"], "caution": "Some of these results are doubtful; see the notes after them.", "electron_barrier_eV": 4.78, "hole_barrier_eV": 0.51, "hse06_band_gap_eV": 5.3, "interface_energy_J_per_m2": 3.68, "interface_energy_with_no_reservoir_J_per_m2": 3.73, "values_are": "means over the cells", "cells_without_a_result": 0, "barrier_standard_error_eV": 0.14, "barrier_standard_error_is": "from the 0.14 eV by which such a contact's cells usually scatter", "chemical_potentials_against_the_elements_eV": {"C": 0.0, "Y": -1.23, "Ga": -0.2}, "cells": [{"contact_face": "(001)", "contact_strains_percent": [-5.1, -5.1], "area_angstrom2": 31.7, "formula": "C105Ga23Y4", "electron_barrier_eV": 4.78, "hole_barrier_eV": 0.51, "interface_energy_J_per_m2": 3.68, "rough_electron_barriers_at_the_semiconductors_upper_and_lower_faces_from_the_field_in_its_middle_eV": [4.88, 4.68], "k_mesh": [6, 6, 1], "largest_force_eV_per_angstrom": 0.336, "relaxation_settled": true, "thickest_mixed_layer_angstrom": 0.0, "contact_atoms": 27, "contact_atoms_over_3.6_angstrom_from_the_semiconductors": 16, "structure_from_the_learned_potential": {"lattice_angstrom": [[2.518, 5.035, 0.0], [-5.035, 2.518, 0.0], [-1.58, 1.679, 34.344]], "species": ["Y", "Y", "Ga", "Ga", "Ga", "Ga", "Ga", "Ga", "C", "C", "C", "C", "C", "C", "C", "C", "C", "C", "C", "C", "C", "C", "C", "C", "C", "C", "C", "C", "C", "C", "C", "C", "C", "C", "C", "C", "C", "C", "C", "C", "C", "C", "C", "C", "C", "C", "C", "C", "C", "C", "C", "C", "C", "C", "C", "C", "C", "C", "C", "C", "C", "C", "C", "C", "C", "C", "C", "C", "C", "C", "C", "C", "C", "C", "C", "C", "C", "C", "C", "C", "C", "C", "C", "C", "C", "C", "C", "C", "C", "C", "C", "C", "C", "C", "C", "C", "C", "C", "C", "C", "C", "C", "C", "C", "C", "C", "C", "C", "C", "C", "C", "C", "C", "Ga", "Ga", "Ga", "Ga", "Ga", "Y", "Y", "Ga", "Ga", "Ga", "Ga", "Ga", "Ga", "Ga", "Ga", "Ga", "Ga", "Ga", "Ga"], "cartesian_positions_angstrom": [[2.087, 5.151, -13.444], [-1.79, 4.009, -13.352], [0.722, 2.824, -12.237], [-0.445, 6.41, -12.202], [-3.465, 3.527, -10.858], [-1.022, 1.195, -10.738], [-2.26, 6.304, -10.336], [-0.35, 3.85, -10.279], [1.249, 3.792, -8.983], [-1.724, 1.266, -8.842], [-3.27, 3.762, -8.843], [-0.845, 6.287, -8.808], [-1.67, 3.786, -8.772], [-3.72, 5.057, -8.099], [1.212, 5.02, -8.07], [-3.668, 2.52, -8.009], [-1.354, 2.508, -7.993], [-1.249, 5.041, -7.97], [-0.007, 2.494, -7.194], [0.023, 0.026, -7.189], [-2.508, 5.11, -7.093], [0.001, 4.975, -7.085], [-2.515, 2.514, -7.02], [0.002, 1.264, -6.273], [-2.513, 6.329, -6.234], [0.008, 3.745, -6.238], [-2.513, 3.794, -6.198], [0.001, 6.276, -6.199], [-3.779, 3.789, -5.345], [1.264, 3.778, -5.349], [-1.256, 1.251, -5.339], [-1.247, 3.775, -5.327], [-1.255, 6.303, -5.326], [1.263, 5.028, -4.451], [1.257, 2.526, -4.454], [-3.776, 2.527, -4.444], [-1.262, 2.516, -4.444], [-1.258, 5.04, -4.439], [0.0, 5.036, -3.561], [-2.518, 2.518, -3.561], [-2.518, 5.036, -3.561], [0.0, 0.0, -3.561], [0.0, 2.518, -3.561], [0.0, 6.294, -2.67], [-2.518, 3.777, -2.67], [-2.518, 6.294, -2.67], [0.0, 1.259, -2.67], [0.0, 3.777, -2.67], [1.259, 3.777, -1.78], [-1.259, 1.259, -1.78], [-1.259, 3.777, -1.78], [-1.259, 6.294, -1.78], [-3.777, 3.777, -1.78], [1.259, 5.036, -0.89], [-1.259, 2.518, -0.89], [-1.259, 5.036, -0.89], [-3.777, 2.518, -0.89], [1.259, 2.518, -0.89], [-2.518, 5.036, 0.0], [0.0, 0.0, 0.0], [0.0, 2.518, 0.0], [0.0, 5.036, 0.0], [-2.518, 2.518, 0.0], [-2.518, 6.294, 0.89], [0.0, 1.259, 0.89], [0.0, 3.777, 0.89], [-2.518, 1.259, 0.89], [-2.518, 3.777, 0.89], [-1.259, 3.777, 1.78], [-1.259, 6.294, 1.78], [-3.777, 3.777, 1.78], [1.259, 3.777, 1.78], [-1.259, 1.259, 1.78], [-1.259, 5.036, 2.67], [-3.777, 2.518, 2.67], [1.259, 2.518, 2.67], [1.259, 5.036, 2.67], [-1.259, 2.518, 2.67], [0.0, 2.518, 3.561], [0.0, 5.036, 3.561], [-2.518, 2.518, 3.561], [-2.518, 5.036, 3.561], [0.0, 0.0, 3.561], [0.0, 1.255, 4.442], [0.008, 3.772, 4.449], [-2.51, 3.78, 4.438], [-0.006, 6.299, 4.44], [-2.522, 6.295, 4.442], [-1.267, 1.252, 5.328], [-3.773, 3.777, 5.332], [-1.264, 6.29, 5.34], [-1.245, 3.779, 5.339], [1.261, 3.774, 5.348], [-1.239, 2.514, 6.203], [-3.795, 2.516, 6.198], [1.224, 5.034, 6.233], [-3.75, 5.031, 6.241], [-1.255, 5.035, 6.271], [-2.519, 2.511, 7.026], [0.068, 2.5, 7.086], [2.451, 5.047, 7.084], [-0.03, 5.046, 7.184], [-2.491, 5.026, 7.189], [-0.003, 1.258, 7.975], [-2.533, 1.357, 8.007], [-2.503, 3.664, 8.011], [-2.545, 6.364, 8.077], [0.01, 3.711, 8.076], [-1.256, 1.658, 8.798], [-3.782, 3.37, 8.788], [-1.255, 3.267, 8.853], [-1.27, 6.785, 8.849], [1.246, 3.783, 8.962], [-3.622, 4.747, 10.241], [1.102, 5.327, 10.315], [-1.306, 6.154, 10.796], [-1.211, 3.566, 10.956], [-4.574, 3.21, 11.988], [-3.354, 5.703, 13.142], [-2.095, 1.874, 13.288], [-0.848, 4.415, 13.949], [-4.621, 3.178, 14.396], [-0.286, 2.607, 15.778], [-2.66, 3.873, 15.784], [1.003, 4.934, 15.814], [-1.374, 6.253, 15.786], [-0.727, 2.33, 18.195], [-2.966, 4.519, 18.152], [-0.886, 6.511, 18.198], [1.214, 4.623, 18.294], [-0.927, 4.361, 19.687], [-4.493, 3.153, 19.707]]}, "structure_relaxed_in_r2scan": {"lattice_angstrom": [[2.518, 5.035, 0.0], [-5.035, 2.518, 0.0], [-1.414, 1.587, 34.105]], "species": ["Y", "Y", "Ga", "Ga", "Ga", "Ga", "Ga", "Ga", "C", "C", "C", "C", "C", "C", "C", "C", "C", "C", "C", "C", "C", "C", "C", "C", "C", "C", "C", "C", "C", "C", "C", "C", "C", "C", "C", "C", "C", "C", "C", "C", "C", "C", "C", "C", "C", "C", "C", "C", "C", "C", "C", "C", "C", "C", "C", "C", "C", "C", "C", "C", "C", "C", "C", "C", "C", "C", "C", "C", "C", "C", "C", "C", "C", "C", "C", "C", "C", "C", "C", "C", "C", "C", "C", "C", "C", "C", "C", "C", "C", "C", "C", "C", "C", "C", "C", "C", "C", "C", "C", "C", "C", "C", "C", "C", "C", "C", "C", "C", "C", "C", "C", "C", "C", "Ga", "Ga", "Ga", "Ga", "Ga", "Y", "Y", "Ga", "Ga", "Ga", "Ga", "Ga", "Ga", "Ga", "Ga", "Ga", "Ga", "Ga", "Ga"], "cartesian_positions_angstrom": [[2.036, 5.221, -13.412], [-1.796, 4.122, -13.324], [0.673, 2.815, -12.19], [-0.409, 6.577, -12.174], [-3.462, 3.554, -10.839], [-0.995, 1.22, -10.723], [-2.261, 6.329, -10.367], [-0.366, 3.846, -10.25], [1.236, 3.799, -8.976], [-1.715, 1.273, -8.84], [-3.288, 3.768, -8.847], [-0.852, 6.272, -8.8], [-1.678, 3.793, -8.761], [-3.727, 5.055, -8.097], [1.211, 5.032, -8.069], [-3.684, 2.521, -8.012], [-1.344, 2.512, -7.995], [-1.264, 5.042, -7.96], [-0.001, 2.493, -7.191], [0.008, 0.023, -7.191], [-2.523, 5.106, -7.094], [-0.005, 4.976, -7.09], [-2.518, 2.512, -7.025], [0.003, 1.258, -6.272], [-2.522, 6.328, -6.235], [0.001, 3.746, -6.239], [-2.519, 3.797, -6.203], [-0.001, 6.274, -6.197], [-3.782, 3.784, -5.346], [1.256, 3.773, -5.344], [-1.253, 1.246, -5.344], [-1.257, 3.77, -5.331], [-1.264, 6.294, -5.33], [1.259, 5.028, -4.454], [1.26, 2.517, -4.453], [-3.777, 2.519, -4.45], [-1.258, 2.509, -4.45], [-1.26, 5.033, -4.445], [0.0, 5.036, -3.561], [-2.518, 2.518, -3.561], [-2.518, 5.036, -3.561], [0.0, 0.0, -3.561], [0.0, 2.518, -3.561], [0.0, 6.294, -2.67], [-2.518, 3.777, -2.67], [-2.518, 6.294, -2.67], [0.0, 1.259, -2.67], [0.0, 3.777, -2.67], [1.259, 3.777, -1.78], [-1.259, 1.259, -1.78], [-1.259, 3.777, -1.78], [-1.259, 6.294, -1.78], [-3.777, 3.777, -1.78], [1.259, 5.036, -0.89], [-1.259, 2.518, -0.89], [-1.259, 5.036, -0.89], [-3.777, 2.518, -0.89], [1.259, 2.518, -0.89], [-2.518, 5.036, 0.0], [0.0, 0.0, 0.0], [0.0, 2.518, 0.0], [0.0, 5.036, 0.0], [-2.518, 2.518, 0.0], [-2.518, 6.294, 0.89], [0.0, 1.259, 0.89], [0.0, 3.777, 0.89], [-2.518, 1.259, 0.89], [-2.518, 3.777, 0.89], [-1.259, 3.777, 1.78], [-1.259, 6.294, 1.78], [-3.777, 3.777, 1.78], [1.259, 3.777, 1.78], [-1.259, 1.259, 1.78], [-1.259, 5.036, 2.67], [-3.777, 2.518, 2.67], [1.259, 2.518, 2.67], [1.259, 5.036, 2.67], [-1.259, 2.518, 2.67], [0.0, 2.518, 3.561], [0.0, 5.036, 3.561], [-2.518, 2.518, 3.561], [-2.518, 5.036, 3.561], [0.0, 0.0, 3.561], [0.001, 1.26, 4.445], [-0.001, 3.776, 4.453], [-2.517, 3.773, 4.45], [-0.002, 6.298, 4.449], [-2.523, 6.295, 4.453], [-1.262, 1.256, 5.33], [-3.775, 3.783, 5.332], [-1.266, 6.289, 5.342], [-1.253, 3.782, 5.346], [1.256, 3.776, 5.344], [-1.238, 2.514, 6.203], [-3.794, 2.522, 6.199], [1.226, 5.034, 6.237], [-3.745, 5.038, 6.24], [-1.259, 5.037, 6.275], [-2.515, 2.516, 7.023], [0.065, 2.507, 7.096], [2.453, 5.051, 7.088], [-0.025, 5.044, 7.193], [-2.493, 5.032, 7.191], [0.003, 1.259, 7.98], [-2.54, 1.352, 8.003], [-2.501, 3.682, 8.01], [-2.541, 6.367, 8.068], [0.011, 3.714, 8.087], [-1.258, 1.668, 8.788], [-3.78, 3.369, 8.786], [-1.253, 3.269, 8.859], [-1.273, 6.777, 8.845], [1.254, 3.808, 8.96], [-3.583, 4.742, 10.249], [1.104, 5.35, 10.332], [-1.24, 6.154, 10.747], [-1.179, 3.659, 10.934], [-4.509, 3.135, 11.933], [-3.229, 5.701, 13.122], [-1.986, 1.784, 13.22], [-0.746, 4.337, 14.163], [-4.452, 3.155, 14.407], [0.353, 2.668, 15.807], [-2.391, 3.345, 15.876], [1.063, 5.278, 15.787], [-1.628, 6.097, 15.78], [-0.767, 2.318, 17.974], [-2.918, 4.617, 17.933], [-0.852, 6.49, 18.083], [1.303, 4.696, 18.182], [-0.817, 4.323, 19.449], [-4.371, 3.228, 19.47]]}}], "notes_on_the_results": {"notes": ["at hole barriers under 0.59 eV the Fermi level is inside r²SCAN's own valence band, whose holes may hold the barrier up", "the search could add or remove atoms at the chemical potentials given, as if from a reservoir, and the interface energy includes what that gained; had the two crystals been their only source, with pure elements left over, the same cells would give 3.73 J/m², or less if those elements reacted in turn"]}, "run_times": ["structure search with the learned potential PET-MAD (132 atoms): 869 s on 16 vCPUs (AMD EPYC).", "r²SCAN relaxation in our DFT code (132 atoms): 177 s on 16 vCPUs (AMD EPYC).", "r²SCAN single point in our DFT code (132 atoms): 203 s on 16 vCPUs (AMD EPYC)."]}